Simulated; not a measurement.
{"formula": "CeRh2", "space_group": "Fd-3m", "property": "plasma frequency and Fermi velocity", "method": {"name": "r²SCAN", "program": "The DFT code and BoltzTraP2 26.3.1", "known_error": "In our tests on 28 metals, its plasma frequencies missed the measured ones by 13% in the median and were mostly too high, most of all in the magnets Fe and FeSn, at 1.7 and 2.6 times the measured."}, "notes": ["BoltzTraP2 interpolated the bands from 165 irreducible k-points. The sums over the Fermi surface are at 300 K, without spin–orbit coupling. The plasma frequency is Drude's, unscreened. All electrons are taken to have one mean free path λ, which isn't calculated. Correlations that make electrons heavier are left out.", "These are the figures of the magnetic order that is given, and can change much with that order.", "Where Ce's 4f states lie at the Fermi level, their correlation can make the real velocity and plasma frequency far lower.", "The remaining notes are on the crystal's structure and ground state.", "A real form can lie above another if it is made at high pressure or temperature. DFT can also misrank two forms, as r²SCAN puts rutile above anatase, and hcp Co above bcc.", "r²SCAN leaves the 4f electron of trivalent Ce at the Fermi level, which can make an insulator a metal. A partly filled 4f shell has several states in r²SCAN, and a calculation can end in one that is up to 0.1 eV per atom above the lowest.", "r²SCAN can give a metal moments that are too large, or that the real one lacks, and can choose the wrong order."], "caution": "The crystal's structure or ground state is in some doubt; see the notes after the results.", "structure": {"origin_choice": 2, "cell": {"a": 7.559}, "sites": [["Ce", "8a", 0.125, 0.125, 0.125], ["Rh", "16d", 0.5, 0.5, 0.5]], "relaxed_in": "r²SCAN", "starting_structure": "a calculated one from the Materials Project"}, "values": {"plasma_frequency_eV": 2.78, "rms_fermi_velocity_1e5_m_per_s": 2.0, "resistivity_times_mean_free_path_1e-16_ohm_m2": 16.3, "spin_polarisation_of_current_percent": -27}, "ground_state": {"method": "r²SCAN", "program": "dft", "energy_above_hull_meV_per_atom": 19, "magnetic_order": "ferromagnetic"}, "notes_on_the_results": {"notes": ["The mean plasma frequency is 1.68 eV for the majority spin and 2.21 eV for the minority spin, which add in squares. In these sums the two spins have 1.12 and 0.21 states per eV and atom, with root-mean-square velocities of 1.32 and 4.03 × 10⁵ m/s. With one relaxation time, the current's spin polarisation is 27%, in favour of the minority spin.", "The remaining notes are on the crystal's structure and ground state.", "The crystal lies 19 meV per atom above another structure of this formula, one from our own calculations in space group I4/mmm."]}, "run_times": {"this_property": ["r²SCAN single point with band energies, 2 runs (6 atoms, 1,024 k-points, spin-polarised): 2.4 min (bands at 35 k-points) and 2.5 min (bands at 72 k-points) on 4 vCPUs (AMD EPYC).", "r²SCAN single point with band energies, 3 runs (6 atoms, 1,024 k-points, spin-polarised): from 31 s (bands at 165 k-points) to 40 s (bands at 320 k-points) on 16 vCPUs (AMD EPYC), summing to 1.7 min.", "BoltzTraP2, band interpolation and Boltzmann transport, 3 runs (6 atoms, 13 bands): from 7 s (35 irreducible k-points) to 10 s (165 irreducible k-points) on 4 vCPUs (AMD EPYC), summing to 25 s.", "Together these used 49 vCPU-minutes."]}}